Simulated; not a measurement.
{"formula": "Ti10Sn3Bi3", "space_group": "P-62m", "property": "Bader charges", "method": {"name": "r²SCAN, with Bader's analysis of the density", "program": "our DFT code", "known_error": "In our tests on over 100 crystals, our DFT code's and VASP's mean charges of an element differed by 0.01 e in the median, and by about 0.3 e at most, in perchlorates, where our DFT code's match a calculation with all the electrons."}, "notes": ["Sites are numbered by element in the order of the structure's list, and are given only where an element's atoms differ by 0.05 e or more.", "A Bader charge is not an oxidation state: in a salt it's usually smaller, and in an alloy it also counts how the atoms share the space.", "Our own script averages the atoms' charges, and gives any maximum of the density on a bond between two like atoms of a non-metal or metalloid to those atoms.", "Electrons between the atoms, as in an electride, count as an atom's unless the density has a maximum there.", "The values leave out spin–orbit coupling."], "caution": "The crystal's structure or ground state is in some doubt; see the notes after the results.", "values": {"mean_charges_e": {"Ti": 0.95, "Sn": -1.66, "Bi": -1.51}, "charges_of_unlike_sites_e": {"Ti1": 1.06, "Ti2": 0.85, "Ti3": 0.94}, "mean_basin_volumes_Å3": {"Ti": 13.9, "Sn": 28.9, "Bi": 29.8}}, "structure": {"cell": {"a": 8.146, "c": 5.475}, "sites": [["Ti", "3f", 0.2602, 0, 0], ["Ti", "3g", 0.7846, 0, 0.5], ["Ti", "4h", "1/3", "2/3", 0.2403], ["Sn", "3f", 0.6212, 0, 0], ["Bi", "3g", 0.4014, 0, 0.5]], "relaxed_in": "r²SCAN", "starting_structure": "a calculated one from the Alexandria database"}, "ground_state": {"method": "r²SCAN", "program": "our DFT code", "energy_above_hull_meV_per_atom": 53, "magnetic_order": "ferromagnetic", "kind_of_order_is_decided_in_this_method": false}, "notes_on_the_results": {"notes": ["The remaining notes are on the crystal's structure and ground state.", "The magnetic order is undecided, since the lowest states are too close to rank with confidence. DFT often gives a metal weak moments that the real one lacks, so this one's may not be real."]}, "run_times": {"this_property": ["Our DFT code, r²SCAN single point with Bader charges (16 atoms, 360 k-points, spin-polarised): 1.9 min on 16 vCPUs (Intel Xeon)."]}}